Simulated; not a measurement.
{"formula": "Tl2HgPuS4", "space_group": "P2/m", "property": "relaxed structure and formation energy", "method": {"name": "r²SCAN+rVV10", "program": "dft", "known_error": "On compounds of Pa to Cm in our tests, with or without rVV10, it missed over 50 measured formation enthalpies by 0.07 to 0.08 eV per atom and 147 volumes by 2.2% on average."}, "notes": ["A learned potential took the relaxation's first steps, and DFT finished it. No distortion of lower symmetry was looked for, except any that an order of spins or orbitals brings, so the crystal may be unstable against one.", "The values with spin–orbit coupling rest on a further run, with no atom moved and the spins started along c. All the others leave it out. With Pa to Cm we haven't tested the coupling's effect on the formation energy against measurement, and it can differ much between functionals and between programs.", "The hull is built from a list of measured and predicted phases of these elements, in the same method. Most of those were relaxed by a learned potential and then loosely by DFT, which in a few left the potential's cell as it was.", "In our tests the cohesive energies of Th to Cm missed by up to 1 eV per atom.", "Without spin–orbit coupling, which lowers free atoms of Tl, Pb, Bi and Po, the cohesive energy is too high.", "The density takes Pu's mass number as 244.", "A label such as Tl1 counts that element's sites, in the structure's order.", "Our list of phases has no other structure of this formula, so none was compared.", "A partly filled 5f shell has several states in r²SCAN, and a calculation can end in one that is up to 0.1 eV per atom above the lowest, with another gap and another ranking of the magnetic orders.", "The moments on plutonium are the spins alone, without the orbital moment, which opposes the spin and is usually as large or larger. The real moments on plutonium, and their order, may be quite different, or they may vanish. With five 5f electrons plutonium's real moment is about 1 μB at most, and with six it is zero, so a larger spin here doesn't mean a larger real moment.", "Plutonium has no stable isotope, so this crystal is radioactive.", "Its gap is called direct or indirect in the zone of the magnetic cell, which is 4 times as large as the crystal's primitive cell and folds its bands. r²SCAN puts the filled 5f levels of plutonium too high and the empty ones too low, so the real gap may be much wider than r²SCAN's.", "r²SCAN+rVV10 can choose the wrong magnetic order, or give one to a crystal that really has none."], "caution": "Some of these results are doubtful; see the notes after them.", "values": {"formation_energy_eV_per_atom": -0.867, "energy_above_hull_meV_per_atom": 65, "cohesive_energy_eV_per_atom": 3.55, "band_gap_eV": 0.3, "gap_is_direct": false, "least_direct_gap_eV": 0.35, "density_g_per_cm3": 8.09, "volume_Å3_per_atom": 25.18, "magnetic_order": "antiferromagnetic", "kind_of_order_is_decided_in_this_method": true, "net_moment_μB_per_formula_unit": 0.0, "formation_energy_with_spin_orbit_eV_per_atom": -0.838, "band_gap_with_spin_orbit_eV": 0.29, "dimensions_of_bonding": 3, "is_polar": false, "nearest_neighbours_Å": {"Pu–S": 2.7, "Hg–S": 2.72, "Tl–S": 3.08}, "neighbours": {"Tl1": "6 S (4 at 3.16 and 2 at 3.28 Å) [TlS₆ octahedron, angles 79 to 101°]", "Tl2": "6 S (2 at 3.08 and 4 at 3.16 Å) [TlS₆ octahedron, angles 75 to 105°]", "Hg": "6 S (4 at 2.72 and 2 at 2.93 Å) [HgS₆ octahedron, angles 85 to 95°]", "Pu": "6 S (4 at 2.70 and 2 at 2.72 Å) [PuS₆ octahedron, angles 85 to 95°]", "S1": "2 Hg at 2.72 Å, 1 Pu at 2.72 Å and 3 Tl (2 at 3.16 and 1 at 3.28 Å)", "S2": "2 Pu at 2.70 Å, 1 Hg at 2.93 Å and 3 Tl (1 at 3.08 and 2 at 3.16 Å)"}, "shortest_distances_of_other_pairs_Å": {"Tl–Tl": 3.95, "Hg–Pu": 3.95, "Hg–Hg": 4.0, "Pu–Pu": 4.0}, "lowest_mixture_of_other_formulas": [{"formula": "Tl4PuS4", "space_group": "C2/m", "share_of_atoms": 0.54, "formation_energy_eV_per_atom": -0.936, "structure_is_from": "Alexandria"}, {"formula": "HgS", "space_group": "P3_221", "share_of_atoms": 0.25, "formation_energy_eV_per_atom": -0.242, "structure_is_from": "the Materials Project"}, {"formula": "Pu3S5", "space_group": "Pnma", "share_of_atoms": 0.12, "formation_energy_eV_per_atom": -2.043, "structure_is_by_analogy": true}, {"formula": "TlPu2S6", "space_group": "Immm", "share_of_atoms": 0.09, "formation_energy_eV_per_atom": -1.349, "structure_is_by_analogy": true}], "energy_above_that_mixture_meV_per_atom": 65}, "structure": {"cell": {"a": 6.802, "b": 3.999, "c": 7.841, "beta": 109.19}, "sites": [["Tl", "1a", 0, 0, 0], ["Tl", "1e", 0.5, 0.5, 0], ["Hg", "1f", 0, 0.5, 0.5], ["Pu", "1g", 0.5, 0, 0.5], ["S", "2m", 0.2381, 0, 0.6978], ["S", "2n", 0.2836, 0.5, 0.2884]], "relaxed_in": "r²SCAN+rVV10", "before_relaxation": {"source": "a calculated one from the Alexandria database", "space_group": "P2/m", "cell": {"a": 7.095, "b": 4.013, "c": 7.865, "beta": 110.09}, "sites": [["Tl", "1a", 0, 0, 0], ["Tl", "1e", 0.5, 0.5, 0], ["Hg", "1f", 0, 0.5, 0.5], ["Pu", "1g", 0.5, 0, 0.5], ["S", "2m", 0.2384, 0, 0.6895], ["S", "2n", 0.2956, 0.5, 0.2889]]}}, "notes_on_the_results": {"notes": ["Through its 6 S, Tl1 shares edges with 6 Tl, 4 Hg and 2 Pu, and corners with 6 Pu. Through its 6 S, Tl2 shares edges with 6 Tl, 2 Hg and 4 Pu, and corners with 6 Hg. Through its 6 S, Hg shares edges with 6 Tl, 2 Hg and 4 Pu, and corners with 6 Tl. Through its 6 S, Pu shares edges with 6 Tl, 4 Hg and 2 Pu, and corners with 6 Tl.", "The formation energy is relative to hcp Tl, solid Hg, distorted δ-Pu (not its usual form, antiferromagnetic in r²SCAN+rVV10, unlike the real metal) and orthorhombic S₈.", "Spin–orbit coupling changes the gap by at most a third, and on average narrows the direct gaps by under a third of the least one, so the bands are taken not to be inverted by it. Its band edges weren't searched for again with spin–orbit coupling, so its gap with that may be too wide.", "A run with spin–orbit coupling can settle in several states, so it was started both afresh and from the saved density of a run without the coupling. The start from the density gives the values with the coupling, since it ended 27 meV per Pu atom below the fresh start, which had a gap of 0.29 eV. These starts can't rule out a still lower state. Each run that read the density was on the DFT code, and its time includes a repeat of the run that saved it."]}, "run_times": {"relaxation_and_ground_state": ["The learned potential PET-OMat, first guess at the structure, which DFT may not use (8 atoms): 10 s on 4 vCPUs (AMD EPYC).", "r²SCAN+rVV10 single point (8 atoms, 50 k-points, spin-polarised): 50 s on 4 vCPUs (Intel Xeon).", "r²SCAN+rVV10 single point, 20 runs (spin-polarised): from 14 s (8 atoms, 196 k-points, light settings) to 8.0 min (16 atoms, 320 k-points) on 16 vCPUs, summing to 27 min.", "r²SCAN+rVV10 relaxation, 8 runs (spin-polarised): from 2.0 min (8 atoms, 96 k-points, 10 steps) to 7.3 min (32 atoms, 24 k-points, 10 steps) on 16 vCPUs, summing to 34 min.", "r²SCAN+rVV10 single point with band energies, 3 runs (32 atoms, spin-polarised): from 2.0 min (16 k-points, bands at 12 k-points) to 7.7 min (160 k-points, bands at 80 k-points) on 16 vCPUs (Intel Xeon), summing to 17 min.", "r²SCAN+rVV10+SOC single point with band energies, 2 runs (32 atoms, 16 k-points, bands at 12 k-points): 8.5 to 14 min each on 16 vCPUs.", "Together these used 27 vCPU-hours."]}}